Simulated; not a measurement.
{"formula": "CsV3[BP2O8(OH)2]2·2H2O", "space_group": "C2/m", "property": "orbital make-up of the electronic states", "method": {"name": "r²SCAN+U (U = 1 eV on V), with Löwdin's projections of the states", "program": "our DFT code", "known_error": "In our tests on eleven compounds of Cr to Ni, VASP's U, which acts on other orbitals than our DFT code's, gave the d states 1 to 9 points more of the valence edge, in one made the lowest empty state another band's, and moved the d states' centre up by up to 0.4 eV and the anion's p down by up to 0.6 in the five where those were compared, while another choice of orbitals often changes a share by 10 to 60% of itself."}, "notes": ["Our DFT code projects the states on free atoms' orbitals, made orthogonal by Löwdin's method, and our own script averages over energy, so counts and shares are approximate.", "A shell's centre is the mean energy of the middle 80% of its filled states, over all its element's atoms, and its marks are the means around their 10% and 90% points. Its count includes its share of the bonds, so a formally empty shell has one too.", "Energies are from the valence-band top, and states are counted down to −12 eV, or −17 for Cs 5p. A shell may have gaps between its marks, so its centre is a mean and needn't be a level. Weight in a distant band can pull a mark far out, and the centre too.", "The U lowers the filled states of the shell that it acts on and raises the empty ones, so these figures depend on its size.", "The shares of the highest filled and the lowest empty state are means over any states that are degenerate with them. Those within 0.3 eV can differ, since a flatter band nearby can outweigh that state.", "The rest of the states lies in shells that aren't named, such as most elements' outer s, or in no orbital, as between the atoms. Most metals' empty p shells aren't projected on, so their neighbours' counts and shares take in part of that weight.", "The empty d shell of Cs isn't projected on, so the other atoms' shares take in part of that weight.", "These states are calculated without spin–orbit coupling, which would split Cs 5p.", "The remaining notes are on the crystal's structure and ground state.", "In our tests on oxides, the gap in r²SCAN with a U missed measured ones by 0.5 eV on average, and was about as often too wide as too narrow.", "r²SCAN+U can choose the wrong magnetic order, or give one to a crystal that really has none."], "caution": "Some of these results are doubtful; see the notes after them.", "values": {"filled_shells": {"Cs 5p": {"electrons_per_atom": 6.0, "centre_eV": -7.79, "lower_mark_eV": -8.0, "upper_mark_eV": -7.1}, "V 3d": {"electrons_per_atom": 3.1, "centre_eV": -2.41, "lower_mark_eV": -7.1, "upper_mark_eV": -0.2}, "H 1s": {"electrons_per_atom": 0.4, "centre_eV": -8.68, "lower_mark_eV": -9.7, "upper_mark_eV": -5.8}, "B 2p": {"electrons_per_atom": 1.1, "centre_eV": -8.0, "lower_mark_eV": -10.2, "upper_mark_eV": -5.2}, "P 3p": {"electrons_per_atom": 1.1, "centre_eV": -6.9, "lower_mark_eV": -9.0, "upper_mark_eV": -4.2}, "O 2p": {"electrons_per_atom": 5.0, "centre_eV": -4.93, "lower_mark_eV": -8.8, "upper_mark_eV": -2.4}}, "shares_within_0.3_eV_of_the_valence_band_top_percent": {"V 3d": 75, "O 2p": 22, "P 3p": 1, "the rest": 2}, "shares_within_0.3_eV_of_the_conduction_band_bottom_percent": {"V 3d": 85, "O 2p": 11, "P 3p": 1, "the rest": 2}, "shares_of_the_highest_filled_state_percent": {"V 3d": 71, "O 2p": 27, "the rest": 2}, "shares_of_the_lowest_empty_state_percent": {"V 3d": 86, "O 2p": 9, "P 3p": 2, "the rest": 2}, "other_spins_edge_below_the_valence_band_top_eV": 1.92, "other_spins_edge_above_the_conduction_band_bottom_eV": 1.28, "top_and_bottom_have_opposite_spins": false}, "structure": {"cell": {"a": 9.56, "b": 18.523, "c": 5.04, "beta": 110.51}, "sites": [["Cs", "2a", 0, 0, 0], ["V", "2d", 0, 0.5, 0.5], ["V", "4e", 0.25, 0.25, 0], ["H", "8j", 0.0281, 0.248, 0.2559], ["H", "8j", 0.1389, 0.459, 0.0315], ["B", "4h", 0, 0.1652, 0.5], ["P", "8j", 0.2143, 0.3605, 0.4793], ["O", "4i", 0.3492, 0, 0.0817], ["O", "8j", 0.0509, 0.2117, 0.7528], ["O", "8j", 0.117, 0.4275, 0.3742], ["O", "8j", 0.1238, 0.1174, 0.5049], ["O", "8j", 0.16, 0.2992, 0.2645], ["O", "8j", 0.2162, 0.3398, 0.7729]], "relaxed_in": "r²SCAN+U (U = 1 eV on V)", "starting_structure": "a calculated one from the Materials Project"}, "ground_state": {"method": "r²SCAN+U", "program": "our DFT code", "energy_above_hull_meV_per_atom": 0, "magnetic_order": "ferromagnetic", "kind_of_order_is_decided_in_this_method": false}, "notes_on_the_results": {"notes": ["What a shell has below the lowest energy that is counted, as in the 2s bands of N, O and F, is left out, so its count can be short. That limit may run through a band here, so the marks and centres of B 2p may depend on it.", "The highest energy at which Cs 5p holds most of the states is −7.76 eV, with no empty range between that and the next filled states.", "The remaining notes are on the crystal's structure and ground state.", "The magnetic order is undecided, since the lowest states are too close to rank with confidence.", "The gap depends on the order: in r²SCAN+U and on the same k-points, another state, with opposed spins and no net moment, has a gap that is 0.14 eV wider.", "The electrons with a U may settle in several states, and this is the lowest that a search found in this cell."]}, "run_times": {"this_property": ["Our DFT code, r²SCAN+U single point with density of states (40 atoms, 6×6×6 k-mesh, 12×12×12 k-mesh for the density of states, spin-polarised): 6.9 min on 16 vCPUs (AMD EPYC)."]}}